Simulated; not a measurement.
{"step": "ScCp3* + H* → ScCp2* + CpH*", "abbreviations": {"CpH": "cyclopentadiene, C5H6", "Cp": "cyclopentadienyl, C5H5"}, "face": "Al₃Sc(111)", "about": "Part of a network of reactions for the thermal atomic layer deposition of Al3Sc on itself. The slab was cut from the crystal at rev-vdW-DF2's lattice (a = 4.094 Å), and is 7.3 Å thick, with its lowest 50% of atoms held and Al and Sc outermost. In rev-vdW-DF2 it had the lowest surface energy of 9 endings of 5 low-index faces that aren't polar, each in its smallest cell, at chemical potentials midway between those of the film's equilibria with its two neighbouring solids. In rev-vdW-DF2's tests of this slab with Cl, CO and an adatom, a finer k-mesh than the energies' moved an energy of adsorption by up to 0.03 eV (2.3%), a wider cell (where the site was the same) by 0.04 eV (2.8%), and more held layers by 0.11 eV (7.6%), where the percentages are of those energies' mean size.", "method": "Plane-wave PAW DFT in our DFT code. rev-vdW-DF2 made the structures and vibrations, from starts that learned potentials proposed, and r²SCAN+rVV10, optB88-vdW and RPBE are single points on those structures. optB88-vdW is close kin to rev-vdW-DF2, so their agreement shows little, and RPBE has no dispersion, so it binds large fragments too weakly. A star marks what is adsorbed. Each fragment is alone in its cell on a clean face, where a film that grows is crowded and rough. Energies are electronic, with no zero-point energy unless they say so. The slab is Al84Sc28, with its lowest 56 atoms held, in a cell of 2.03 nm² by 30 Å, with a dipole correction. Its k-mesh is 2×2 shifted for structures and 2×2 shifted for energies, which are extrapolated from a Gaussian smearing of 0.2 eV. Each energy had a search for lower electronic states. rev-vdW-DF2's also tested for a magnet, and the other methods have spin only where it found one. Wavenumbers are with the slab held still, so by the reduced mass the stretch of a bond to one of its atoms is too low, by up to about half where that atom is much the lighter. Reactants and products are each at their lowest found, and apart, from runs that aren't among those timed here. For a metal complex that any cycle doses, a whole silane, H2, O2, O3 and N2O, that is only among the forms in which it lands from the gas. Atoms count as bonded within 1.22 times the sum of their covalent radii plus 0.1 Å, and hollows of different stacking aren't told apart.", "search": "The learned potential PET-MAD began 64 scans, and refined the lowest. Another learned potential climbed from 32 copies of the lowest tops. DFT tried 3 of the lowest paths, and a lower one may exist. Moves between sites and conformers are taken to be faster than the step. One calculator jumped between all these structures, which is the likely cause of any warning on its trajectory's energy.", "known_errors": ["Against 15 barriers of small molecules on Ru, Rh, Ir and NiAl, derived from measurements (three are those of functionals that match molecular beams, one of them RPBE), the mean absolute error was 0.41 eV (46% of the mean size) in rev-vdW-DF2, 0.50 (55%) in r²SCAN+rVV10, 0.35 (39%) in optB88-vdW and 0.16 (18%) in RPBE. On average rev-vdW-DF2 put the 7 from the gas 0.56 eV (77%) too low, the 5 splittings on the surface 0.29 eV (31%) too low and the 3 recombinations 0.28 eV (22%) too high. In rev-vdW-DF2, 29 differences between them of over 0.2 eV (0.87 on average) were 58% off, and 86% had the right sign. So rev-vdW-DF2 missed our pass mark (0.2 eV and 25%, with differences under 50% off and 85% right in sign). RPBE met it. Trends between faces are barely tested. No measured case had a halogen, a precursor or a large ligand, or was on Mo or a silicide.", "In all 26 whole reactions that were checked against tabulated enthalpies (of metal halides, carbonyls and RuO₄), all four methods put the way from the gaseous precursor to the film too far uphill, by a mean 1.6 to 1.9 eV a molecule (47% to 57% of the mean size). Their spread doesn't show this error, and how it's shared among the steps is unknown.", "A random 162 steps were searched again on PET-MAD alone, about three times as hard and from another seed. In rev-vdW-DF2 its top was over 0.1 eV lower (about 14% of a typical barrier) in 24, and that much higher in 11. Only 10 of the lower ones were converged saddles that lead to the products, and those were at most 0.5 eV lower.", "As a test of the program alone, VASP made r²SCAN+rVV10 single points on the same structures for 1099 steps of smaller fragments without spin. Its barriers differed from our DFT code's by a mean 0.004 eV (0.6% of their mean size), and by at most 0.03."], "outcome": "On the lowest proposed path DFT couldn't converge this step's saddle, so the barrier is only an estimate, which may be too high or too low. The top is no stationary point: DFT relaxed it with its reacting coordinates held where PET-MAD's path was highest, and with springs on any other bond within the adsorbate that was about to part. ", "reaction_energy_eV": {"rev-vdW-DF2": -0.03, "r²SCAN+rVV10": 0.03, "optB88-vdW": 0.1, "RPBE": 0.59, "range": "0.62 eV, 331% of their mean size (0.13 eV without RPBE)", "signs": "too near zero to tell"}, "in_rev-vdW-DF2": {"apart": {"ScCp3*": "C to 1 Sc (×5)", "H*": "H to 2 Al and 1 Sc", "ScCp2*": "Sc to 3 Al and 1 Sc; C to 1 Sc (×5)", "CpH*": "C to 1 Sc (×2); C to 1 Al and 1 Sc (×2)"}, "at_the_top": {"bonds_to_the_slab_Å": {"C12–Sc(s)": [2.61], "C14–Sc(s)": [2.5], "C16–Al(s)": [2.3], "C16–Sc(s)": [2.42], "C18–Al(s)": [2.19], "C18–Sc(s)": [2.53]}, "own_bonds_Å": {"Sc1–C2": 2.44, "Sc1–C4": 2.41, "C2–C4": 1.43, "Sc1–C6": 2.41, "C4–C6": 1.43, "Sc1–C8": 2.44, "C6–C8": 1.42, "Sc1–C10": 2.46, "C2–C10": 1.42, "C8–C10": 1.42, "C12–C14": 1.38, "C14–C16": 1.46, "C16–C18": 1.52, "C12–C20": 1.52, "C18–C20": 1.55, "Sc1–C22": 2.37, "Sc1–C24": 2.43, "C22–C24": 1.43, "Sc1–C26": 2.48, "C24–C26": 1.42, "Sc1–C28": 2.46, "C26–C28": 1.42, "Sc1–C30": 2.39, "C22–C30": 1.43, "C28–C30": 1.42}, "bader_charge_e": -1.14, "bader_charges_e": {"Sc1": 1.57, "C2": -0.18, "C4": -0.18, "C6": -0.16, "C8": -0.16, "C10": -0.16, "C12": -0.17, "C14": -0.15, "C16": -0.53, "C18": -0.6, "C20": 0.04, "C22": -0.28, "C24": -0.15, "C26": -0.14, "C28": -0.16, "C30": -0.21}, "work_function_eV": {"clean": 4.43, "with_it": 3.28}, "d_band_centre_of_the_bonded_atoms_when_clean_eV": 1.96, "moment_of_the_cell_μB": 0.63, "largest_move_of_a_slab_atom_Å": 0.27, "wavenumbers_cm-1": "21 35 45 48 55 62 67 72 80 81 108 134 199 201 241 243 273 290 321 331 402 413 538 589 594 602 605 664 703 730 732 749 761 771 777 779 802 824 826 827 833 843 852 869 869 875 895 915 925 957 958 984 997 1001 1006 1013 1029 1046 1048 1049 1070 1102 1103 1109 1141 1197 1225 1243 1243 1317 1329 1341 1342 1351 1398 1406 1412 1417 1423 1459 2799 2867 2936 2970 2977 3052 3101 3101 3115 3116 3121 3122 3133 3134 3136 3146"}}, "notes": ["ScCp3* is taken as it lands from the gas, with no full bond from its Sc to the slab. A form with one may be much lower, and may be the one in which it lands on another face.", "Whatever has over nine atoms other than H is in a wider cell than the rest. Each energy is taken against its own cell's clean slab."], "run_times": ["a search for a fragment's poses with the learned potential PET-MAD (143 atoms): 1,975 s on 16 vCPUs (AMD EPYC).", "a search for a step's saddles with the learned potential PET-MAD (144 atoms): 7,595 s on 16 vCPUs (AMD EPYC).", "rev-vdW-DF2 search for a saddle and its ends in our DFT code, with the learned potential PET-MAD choosing the steps (144 atoms): 14,087 s on 16 vCPUs (AMD EPYC).", "rev-vdW-DF2 relaxation of a slab in our DFT code (112 atoms): 53 s on 16 vCPUs (AMD EPYC).", "rev-vdW-DF2 single point on a slab in our DFT code, with a search for lower electronic states, 3 runs (112 to 144 atoms): 43 to 381 s each on 16 vCPUs (AMD EPYC).", "r²SCAN+rVV10 single point on a slab in our DFT code, with a search for lower electronic states, 2 runs (112 to 144 atoms): 199 to 438 s each on 16 vCPUs (AMD EPYC, Intel Xeon).", "optB88-vdW single point on a slab in our DFT code, with a search for lower electronic states, 2 runs (112 to 144 atoms): 55 to 201 s each on 16 vCPUs (AMD EPYC).", "RPBE single point on a slab in our DFT code, with a search for lower electronic states, 2 runs (112 to 144 atoms): 41 to 236 s each on 16 vCPUs (AMD EPYC).", "searches for saddles and their ends with a learned potential, and not DFT (144 atoms): 33 s on one shared H100.", "rev-vdW-DF2 force constants of an adsorbate by finite differences in our DFT code, 6 runs (144 atoms): 1,476 to 6,038 s each on 16 vCPUs (AMD EPYC, Intel Xeon)."]}